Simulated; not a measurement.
{"formula": "RhPtIn4", "space_group": "P4/mmm", "property": "electric field gradients and quadrupole couplings", "method": {"name": "r²SCAN", "program": "dft", "known_error": "These runs use's own PAW data, which differ from the ground state's."}, "notes": ["The gradients are for atoms at rest. Vzz is the tensor's principal value of largest size. A coupling is the size of eQVzz/h, for the isotope's tabulated quadrupole moment Q (Stone, IAEA, INDC(NDS)-0833, 2021).", "Spin–orbit coupling is left out, which can move the gradients at and beside Pt and In. In our tests it moved some heavy elements' by next to nothing, and Bi's in Bi₂Se₃ by over half.", "We haven't compared a gradient at Pt with measurement, so the known error doesn't cover it."], "caution": "Some of these results are doubtful; see the notes after them.", "structure": {"cell": {"a": 4.483, "c": 6.41}, "sites": [["Rh", "1a", 0, 0, 0], ["Pt", "1d", 0.5, 0.5, 0.5], ["In", "4i", 0, 0.5, 0.2449]], "relaxed_in": "r²SCAN", "starting_structure": "a calculated one from the Alexandria database"}, "values": {"sites": {"Rh": {"Vzz_1e21_V_per_m2": -0.41, "asymmetry": 0.0}, "Pt": {"Vzz_1e21_V_per_m2": 0.65, "asymmetry": 0.0, "Vzz_axis": "along c"}, "In": {"Vzz_1e21_V_per_m2": -2.34, "asymmetry": 0.76, "isotope": "115In", "quadrupole_coupling_size_MHz": 43.8, "highest_NQR_line_MHz": 6.94}}}, "ground_state": {"method": "r²SCAN", "program": "dft", "energy_above_hull_meV_per_atom": 22, "magnetic_order": "none"}, "notes_on_the_results": {"notes": ["At Pt, a coarser mesh of k-points changes the gradient by 7%.", "By Löwdin's projections in the DFT code, Pt's d orbitals hold 9.12 electrons, and dxy + dx²−y² − (dxz + dyz)/2 − dz² is 0.00, with z along the axis of Vzz. These counts move charge from anions to cations, so they compare only between sites with like neighbours, and to about 0.03 electron. A positive imbalance makes Vzz more positive, but uneven p orbitals, which aren't counted, often outweigh it.", "The gradient at Pt is what is left of large parts that cancel.", "At Rh and In, a coarser mesh of k-points may change the gradient by up to a quarter, or by 0.04 × 10²¹ V/m² where it is small."]}, "run_times": {"this_property": ["r²SCAN single point with electric field gradients (6 atoms, 2,916 k-points): 35 s on 4 vCPUs (Intel Xeon).", "r²SCAN single point with electric field gradients on a coarser k-mesh as a check (6 atoms, 1,372 k-points): 39 s on 4 vCPUs (Intel Xeon).", "r²SCAN single point (6 atoms, 640 k-points): 10 s on 4 vCPUs (Intel Xeon).", "Together these used 5.6 vCPU-minutes."]}}